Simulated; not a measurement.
{"formula": "NaCrVSe4", "space_group": "Pm", "property": "magnetic ordering temperature, exchange couplings and magnons", "method": {"name": "r²SCAN fit to collinear orders' energies, with a classical Monte Carlo", "program": "The DFT code and UppASD 6.0.2", "known_error": "On insulators in our tests, it came within a quarter of the measured ordering temperature for 8 of 17, and was mostly too high."}, "notes": ["These values belong to the calculated collinear order, which may well not be the real one, and another order would have others.", "The Curie–Weiss temperature is much rougher than an ordering temperature, and can have the wrong sign where couplings compete.", "A coupling's neighbours are the number of such pairs that an atom of its first site has, on average.", "For Cr, Mn, Fe and Ni, r²SCAN's couplings are about 1.2 to 2.2 times too strong (judging by Alaei et al., arXiv:2504.15764). Classical spins order too low, which partly hides that in the temperature.", "The remaining notes are on the crystal's structure and ground state.", "r²SCAN can choose the wrong magnetic order, or give one to a crystal that really has none."], "caution": "Some of these results are doubtful; see the notes after them.", "values": {"curie_temperature_K": 273, "mean_field_temperature_K": 439, "curie_weiss_temperature_K": 347, "model_keeps_the_order": true, "magnon_bandwidth_meV": 276, "spin_wave_stiffness_meV_Å2": 166, "exchange_stiffness_pJ_per_m": 1.6, "mean_spins_with_what_they_induce_μB": {"Cr": 2.6, "V": 1.4}, "chief_couplings": [{"pair": "Cr–V", "distance_Å": 3.32, "neighbours": 2, "J_meV": 9.3}, {"pair": "Cr–V", "distance_Å": 3.83, "neighbours": 2, "J_meV": 10.7}, {"pair": "Cr–V", "distance_Å": 6.12, "neighbours": 2, "J_meV": 13.5}, {"pair": "Cr–V", "distance_Å": 7.43, "neighbours": 2, "J_meV": 0.29}, {"pair": "Cr–Cr", "distance_Å": 3.63, "neighbours": 2, "J_meV": 12.3}, {"pair": "Cr–Cr", "distance_Å": 6.15, "neighbours": 2, "J_meV": 1.7}, {"pair": "V–V", "distance_Å": 3.63, "neighbours": 2, "J_meV": 22.9}, {"pair": "V–V", "distance_Å": 6.15, "neighbours": 2, "J_meV": 6.9}]}, "structure": {"cell": {"a": 6.148, "b": 3.633, "c": 7.675, "beta": 110.05}, "sites": [["Na", "1a", 0, 0, 0], ["Cr", "1a", 0.1531, 0, 0.4937], ["V", "1b", 0.7022, 0.5, 0.4952], ["Se", "1a", 0.58, 0, 0.6748], ["Se", "1a", 0.7381, 0, 0.2785], ["Se", "1b", 0.0973, 0.5, 0.7093], ["Se", "1b", 0.2524, 0.5, 0.3065]], "relaxed_in": "r²SCAN", "starting_structure": "a calculated one, made by putting other elements into a structure from the Materials Project or the Crystallography Open Database and relaxing it with the learned potential PET-OMat"}, "ground_state": {"method": "r²SCAN", "program": "dft", "energy_above_hull_meV_per_atom": 32, "magnetic_order": "ferromagnetic", "kind_of_order_is_decided_in_this_method": false}, "notes_on_the_results": {"notes": ["The couplings are from the energies of collinear orders, with the relaxed crystal held. 18 runs were made, in cells of up to 28 atoms, of which 1 is left out, for moments that changed their sizes or directions. The k-meshes have 60 to 240 points.", "They are fitted to E = −Σ J e·e over pairs of unit vectors, so a positive J favours parallel spins. There are 8 couplings, out to 7.4 Å, which take in those of longer bonds. The fit has no separate term for 5 bonds within that reach, the shortest at 6.41 Å, so their couplings are either missing or taken in by others. The model lacks a coupling between spins two steps apart along a row of neighbours, at 7.3 Å. The fit misses the energies by 0.16 meV per spin, where those energies span 78 meV per spin. In this method it is a metal, whose couplings can reach much further than these cells show, so the fit is rougher than an insulator's.", "All of one atom's couplings add up to: Cr +95.8, V +128 meV.", "In the model this order is stable against every small turn, so no spiral, canting or other order lies lower. But the coupling that the model lacks, two steps along a row, can turn such an order into a spiral, and usually lowers the ordering temperature. So a spiral isn't ruled out for the crystal.", "In one direction its order has next to no stiffness, since its layers or chains are hardly coupled or since couplings cancel, and a lone layer or chain of such spins never quite orders. So the Monte Carlo's figure is only an estimate: the temperature at which the order spreads across the finite sample that was simulated, or across one of its layers. Whether and where the real crystal orders would depend on its anisotropy and on quantum fluctuations, which are left out.", "The magnons are from linear spin-wave theory without anisotropy. Their stiffness is the geometric mean of three principal values that run from 15 to 700 meV Å². The higher magnons would be broadened by the electrons' spin flips.", "With the same couplings, quantum spins that all had one S would have mean-field and Curie–Weiss temperatures (S + 1)/S times as large as these classical ones. But the model's moments differ in size, and if the real spins do too, no such factor holds.", "The remaining notes are on the crystal's structure and ground state.", "The magnetic order is undecided, since the lowest states are too close to rank with confidence.", "Calculated moments can open a gap as narrow as this crystal's in one that is really a metal, as r²SCAN's do in TaSe₂, though a real gap may also be wider."]}, "run_times": {"this_property": ["r²SCAN single point, 2 runs (7 atoms, 240 k-points, spin-polarised): 72 to 75 s each on 4 vCPUs (Intel Xeon).", "r²SCAN single point, 16 runs (spin-polarised): from 26 s (14 atoms, 120 k-points) to 2.2 min (28 atoms, 80 k-points) on 16 vCPUs (Intel Xeon), summing to 14 min.", "UppASD, classical Heisenberg Monte Carlo temperature scan with the model's ground state and spin waves (2 spins and 12 couplings per cell, supercells of some thousands of spins): 17 s on 16 vCPUs (Intel Xeon).", "Together these used 3.9 vCPU-hours."]}}